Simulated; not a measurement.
{"formula": "Ag3Ge5P6", "space_group": "I-43m", "property": "relaxed structure and formation energy", "method": {"name": "r²SCAN", "program": "dft", "known_error": "On compounds other than oxides and halides in our tests, it missed measured formation enthalpies by 0.06 eV per atom and volumes by 1.6% on average. Its competing phases and elements may have used any of our builds. Put on one zero, their energies agreed within 0.13 meV per atom in nine of ten, but about one magnetic run in fifty ended in another state."}, "notes": ["A learned potential took the relaxation's first steps, and DFT finished it. No distortion of lower symmetry was looked for, except any that an order of spins or orbitals brings, so the crystal may be unstable against one.", "The hull is built from a list of measured and predicted phases of these elements, in the same method. Most of those were relaxed by a learned potential and then loosely by DFT, which in a few left the potential's cell as it was.", "In our tests the cohesive energies of 22 transition metals missed by 0.4 eV per atom on average, and a compound carries its elements' errors in proportion.", "A label such as Ge1 counts that element's sites, in the structure's order.", "The formation energy is relative to fcc Ag, diamond Ge and black P (measured enthalpies usually start from red P or else from white P, which lies higher).", "Our list of phases has no other structure of this formula, so none was compared."], "caution": "Some of these results are doubtful; see the notes after them.", "values": {"formation_energy_eV_per_atom": -0.053, "energy_above_hull_meV_per_atom": 0, "cohesive_energy_eV_per_atom": 3.5, "band_gap_eV": 0.68, "gap_is_direct": false, "least_direct_gap_eV": 0.73, "density_g_per_cm3": 5.21, "volume_Å3_per_atom": 19.85, "magnetic_order": "none", "dimensions_of_bonding": 3, "is_polar": false, "nearest_neighbours_Å": {"Ge–P": 2.33, "Ag–P": 2.55}, "neighbours": {"Ag": "2 P at 2.55 Å (95° apart), 4 Ag at 2.86 Å and 2 Ge at 3.11 Å", "Ge1": "3 P at 2.45 Å and 3 Ag at 3.11 Å", "Ge2": "4 P at 2.33 Å [GeP₄ tetrahedron, angles 107 to 115°]", "P": "3 Ge (2 at 2.33 and 1 at 2.45 Å) and 1 Ag at 2.55 Å"}, "shortest_distances_of_other_pairs_Å": {"Ge–Ge": 3.66}, "lowest_mixture_of_other_formulas": [{"formula": "Ag3GeP7", "space_group": "P2_1/m", "share_of_atoms": 0.673, "formation_energy_eV_per_atom": -0.059, "structure_is_by_analogy": true}, {"formula": "Ge", "share_of_atoms": 0.296}, {"formula": "Ag", "share_of_atoms": 0.031}], "energy_above_that_mixture_meV_per_atom": -13}, "measured": ["Measured at an unlisted temperature: a = 10.322 Å (Revue de Chimie Minerale 13, 71, 1976; COD 1509940). The relaxed volume is 1.1% larger. In the measured cell, the relaxed fractional coordinates put every atom within 0.02 Å of its measured place.", "Measured: band gap 0.76 eV (single crystal, p-type).", "Measured: volume 19.64 Å³/atom (diffraction)."], "structure": {"cell": {"a": 10.358}, "sites": [["Ag", "12e", 0.1951, 0, 0], ["Ge", "8c", 0.2123, 0.2123, 0.2123], ["Ge", "12d", 0.25, 0.5, 0], ["P", "24g", 0.1284, 0.1284, 0.6391]], "relaxed_in": "r²SCAN", "before_relaxation": {"source": "a measured one from the Crystallography Open Database", "space_group": "I-43m", "cell": {"a": 10.322}, "sites": [["Ag", "12e", 0.1954, 0, 0], ["Ge", "8c", 0.2115, 0.2115, 0.2115], ["Ge", "12d", 0.25, 0.5, 0], ["P", "24g", 0.1283, 0.1283, 0.6395]]}}, "notes_on_the_results": {"notes": ["With a gap as narrow as this crystal's, r²SCAN can put the wrong valley lowest, as it does in Ge.", "Through its 3 P, Ge1 shares corners with 6 Ge (Ge–P–Ge 102°). Through its 4 P, Ge2 shares corners with 8 Ge (Ge–P–Ge 102 to 104°). That count leaves out Ag.", "The relaxed crystal is itself among the listed phases, one from the Materials Project, and the Materials Project or the COD lists a sample in its space group.", "No moments survive from a start with parallel spins.", "The band gap is indirect, from a point near k = (0.73, 0.25, 0.18) to a point near k = (0.69, 0, 0). At their nearest, the two edges' k-points lie 0.19 Å⁻¹ apart. The least direct gap lies at a point near k = (0.67, 0, 0). Here k is in the reciprocal axes of the conventional cell.", "At its size, the gap in r²SCAN is typically 20 to 40% too narrow, by our tests, and can be under half the real one."]}, "run_times": {"relaxation_and_ground_state": ["r²SCAN single point, 3 runs (28 atoms): from 33 s (5×5×5 k-mesh) to 40 s (128 k-points) on 4 vCPUs (AMD EPYC), summing to 1.9 min.", "r²SCAN relaxation (28 atoms, 32 k-points, 4 steps): 11 s on 16 vCPUs (AMD EPYC).", "r²SCAN single point with band energies, 3 runs (28 atoms, 4×4×4 k-mesh): from 13 s (bands at 19 k-points) to 21 s (bands at 21 k-points) on 16 vCPUs (AMD EPYC), summing to 52 s.", "Together these used 24 vCPU-minutes."]}}